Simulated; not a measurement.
{"formula": "C9H6O3W", "space_group": "P2_1/m", "property": "band gap", "method": {"name": "HSE06, without phonons or spin–orbit coupling, but for the values that name the coupling", "program": "dft", "known_error": ""}, "notes": ["The change that spin–orbit coupling makes to the gap is from HSE06 made self-consistent with it.", "Coordinates of k are in the reciprocal axes of the conventional cell."], "structure": {"cell": {"a": 5.887, "b": 10.88, "c": 6.633, "beta": 99.57}, "sites": [["W", "2e", 0.1691, 0.25, 0.4793], ["H", "4f", 0.0957, 0.0203, 0.7468], ["H", "4f", 0.2659, 0.6355, 0.3818], ["H", "4f", 0.4564, 0.136, 0.8805], ["C", "2e", 0.9343, 0.25, 0.2345], ["C", "4f", 0.109, 0.6846, 0.3237], ["C", "4f", 0.0943, 0.1198, 0.7495], ["C", "4f", 0.2999, 0.1855, 0.824], ["C", "4f", 0.3408, 0.1286, 0.3491], ["O", "2e", 0.7833, 0.25, 0.0972], ["O", "4f", 0.4455, 0.0563, 0.2728]], "relaxed_in": "r²SCAN+rVV10", "starting_structure": "a measured one from the Crystallography Open Database"}, "values": {"band_gap_eV": 3.55, "gap_type": "indirect", "valence_top_at": "zone-boundary point k = (0, 0, 0.5)", "conduction_bottom_at": "zone-boundary point k = (0.5, 0, 0)", "least_direct_gap_eV": 3.63, "least_direct_gap_at": "zone-boundary point k = (0.5, 0, 0)", "band_gap_with_spin_orbit_eV": 3.49, "gap_type_with_spin_orbit": "indirect, but nearly direct", "least_direct_gap_with_spin_orbit_eV": 3.51}, "ground_state": {"method": "r²SCAN+rVV10", "program": "dft", "energy_above_hull_meV_per_atom": 350, "band_gap_eV": 2.89, "band_gap_with_spin_orbit_eV": 2.84, "magnetic_order": "none"}, "notes_on_the_results": {"notes": ["The remaining notes are on the crystal's structure and ground state.", "Its volume ends 6% smaller than in the measured structure from which it began. The calculation leaves out thermal and zero-point expansion."]}, "run_times": {"this_property": ["HSE06 single point with band energies (38 atoms, 32 k-points, bands at 1 k-point): 27 s on 32 vCPUs (Intel Xeon).", "HSE06 single point (38 atoms, 8 k-points): 16 s on 16 vCPUs (Intel Xeon).", "HSE06+SOC single point (38 atoms, 8 k-points): 62 s on 16 vCPUs (Intel Xeon).", "Together these used 35 vCPU-minutes."]}}